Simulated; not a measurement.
{"formula": "Dy3Ga5O12", "space_group": "Ia-3d", "property": "relaxed structure and ground state", "method": {"name": "PBE+D3", "program": "our DFT code", "in_general": "The crystal is relaxed with density functional theory in our DFT code, a plane-wave PAW code, using PBE+D3, with spin. That is PBE, a GGA functional, with the D3(BJ) correction for dispersion forces. DFT starts from a learned potential's guess (PET-MAD or PET-OMat) where that lies near the starting structure, and from the starting structure too where the guess goes far. A few collinear magnetic orders are tried wherever a moment survives, and the relaxation keeps the starting symmetry unless such an order lowers it. All this is at 0 K, for perfectly ordered crystals, without zero-point energy, spin–orbit coupling or a Hubbard U.", "caveats": ["Holding 4f in the core can leave false steps in formation energy against La and Lu, which keep it in the valence. We haven't measured them in PBE+D3. A frozen 4f shell overstates the lanthanides' contraction. In our r²SCAN tests against measured cells, insulators' volumes were typically 2% too large with Pr or Nd and 1 to 2% too small with Dy to Tm, against 0.5% too large with Y, La or Lu.", "Our PAW files hold the 4f electrons of Dy in the core, as those of a trivalent ion, so its 4f moments and levels are left out unless a method treats that shell by name."]}, "notes": ["Dy is calculated as trivalent, with its 4f electrons held in the core, so their moment and levels are left out. Its PAW file is pslibrary's, regenerated by Quantum ESPRESSO 7.5's atomic code with an added f projector that was set by agreement with VASP.", "Holding 4f in the core can leave false steps in formation energy against La and Lu, which keep it in the valence. We haven't measured them in PBE+D3. A frozen 4f shell overstates the lanthanides' contraction. In our r²SCAN tests against measured cells, insulators' volumes were typically 2% too large with Pr or Nd and 1 to 2% too small with Dy to Tm, against 0.5% too large with Y, La or Lu."], "structure": {"cell": {"a": 12.331}, "sites": [["Dy", "24c", 0.125, 0, 0.25], ["Ga", "16a", 0, 0, 0], ["Ga", "24d", 0.375, 0, 0.25], ["O", "96h", 0.0271, 0.0564, 0.6502]], "relaxed_in": "PBE+D3", "starting_structure": "a measured one from the Crystallography Open Database", "before_relaxation": {"space_group": "Ia-3d", "cell": {"a": 12.306}, "sites": [["Dy", "24c", 0.125, 0, 0.25], ["Ga", "16a", 0, 0, 0], ["Ga", "24d", 0.375, 0, 0.25], ["O", "96h", 0.0278, 0.0549, 0.6499]]}}, "values": {"volume_Å3_per_atom": 11.72, "density_g_per_cm3": 7.28, "formation_energy_eV_per_atom": -2.617, "band_gap_eV": 3.43, "least_direct_gap_eV": 3.43, "magnetic_order_without_4f_moments": "none"}, "measured": ["Measured at 300 K: a = 12.306 Å (Patzke et al., Zeitschrift für Kristallographie - New Crystal Structures 214, 143, 1999; COD 8101510). The relaxed volume is 0.6% larger. In the measured cell, the relaxed fractional coordinates put every atom within 0.03 Å of its measured place."], "notes_on_the_results": {"notes": ["Relaxed Dy₃Ga₅O₁₂: space group Ia-3d, 80 atoms in the primitive cell, 11.72 Å³ per atom, 7.28 g/cm³", "Neighbours: Dy has 8 O (4 at 2.35 and 4 at 2.43 Å). Ga1 has 6 O at 2.01 Å [GaO₆ octahedron, angles 84 to 96°]. Ga2 has 4 O at 1.86 Å [GaO₄ tetrahedron, angles 99 to 115°]. O has 2 Ga at 1.86 and 2.01 Å (126° apart) and 2 Dy at 2.35 and 2.43 Å. The shortest Dy–Ga distance is 3.08 Å, Ga–Ga 3.45 Å and Dy–Dy 3.78 Å.", "Formation energy: −2.617 eV per atom, from hcp Dy (space group P6_3/mmc), α-Ga (space group Cmce) and O₂ molecules.", "Magnetism: no moments survive from a start with parallel spins. Dy's 4f moment is left out, since its 4f electrons are held in the core.", "Band gap (PBE+D3): 3.43 eV, direct, at Γ."]}, "run_times": {"this_calculation": ["The learned potential PET-OMat, first guess at the structure, which DFT may not use (80 atoms): 10 s on 4 vCPUs (AMD EPYC).", "Our DFT code, PBE+D3 single point, 2 runs (80 atoms): 27 s (4×4×4 k-mesh) and 36 s (3×3×3 k-mesh, spin-polarised) on 16 vCPUs.", "Our DFT code, PBE+D3 relaxation (80 atoms, 3×3×3 k-mesh, 5 steps): 57 s on 16 vCPUs (AMD EPYC).", "Our DFT code, PBE+D3 single point with band energies, 3 runs (80 atoms, 3×3×3 k-mesh): from 19 s (bands at 8 k-points) to 37 s (bands at 2 k-points) on 16 vCPUs, summing to 76 s.", "s-dftd3, D3 dispersion energies at several volumes (80 atoms): 2 s on 4 vCPUs (AMD EPYC).", "Together these used 53 vCPU-minutes."]}}